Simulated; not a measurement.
{"subject": "Diffusion of one C adatom on W(110)", "series": ["Adatoms on W(110), in which the adatom changes", "C adatoms on metals' bcc (110) faces, in which the substrate's metal changes"], "substrate": "The cell has W₆₄ and one adatom, in 10.95 × 10.95 Å at 109°, and is 22.2 Å high. It was cut from the bcc crystal (a = 3.162 Å in r²SCAN+rVV10), with close-packed rows along x, and its lowest 32 atoms are held. The clean slab was relaxed in each semilocal method, also from one random shake, which found nothing lower by over 0.02 eV. No other reconstruction was tried, whatever the real face does.", "method": {"r²SCAN+rVV10": "Plane-wave PAW in the DFT code, with a cutoff of 450 eV (the middle of a smooth one), 3 × 3 k-points centred on Γ, Gaussian smearing of 0.15 eV extrapolated to zero, and a dipole correction. Sites and saddles were run without spin, unless a test of each found a lower magnetic state. Each site and saddle is converged to 0.03 eV/Å on DFT's own forces, and each saddle's DFT curvature along its path is negative or nearly zero, unless a doubt says otherwise. Forces had an SCF tolerance of 1e-6 eV an atom, which is looser than the default. Each energy had the default, and the program's search for lower electronic states.", "PBEsol": "Converged in the same way at its own lattice constant (-0.2%), with a cutoff of 420 eV. Its points began at r²SCAN+rVV10's, and it had no search of its own for other sites or paths.", "RPBE": "Converged in the same way at its own lattice constant (+1.1%), with a cutoff of 420 eV. Its points began at r²SCAN+rVV10's, and it had no search of its own for other sites or paths.", "search": "The learned potential PET-MAD-S v1.6.0, corrected to this case's 14 r²SCAN+rVV10 points, proposed the structures. From 6 unlike places it found 2 sites and traced 5 paths between sites. Exchange with the surface's atoms isn't covered. Every energy here is DFT's, but which sites a saddle joins, and the stability of each point in other directions, rest on that corrected potential.", "left_out": "The energies have no zero-point or thermal part, and no spin–orbit coupling. The cell is neutral, and the surface has no defects but those named."}, "known_errors": ["Against 87 measured barriers on flat faces, mostly of metals, r²SCAN+rVV10's median error is 26% (0.08 eV), more often too high than too low, which misses our mark of 20%. Between cases that share an adatom or a substrate and differ by over 0.1 eV, it has the right order in 169 of 186 pairs, with a mean error of 47% of the mean difference. The measurements have errors too, and those of different laboratories sometimes differ severalfold. On the 67 that all three have, the median errors are 25% in r²SCAN+rVV10, 26% in PBEsol and 19% in RPBE.", "Against 26 measured adsorption energies of metal atoms, nearly all on metals, r²SCAN+rVV10's median error is 26% (0.53 eV; always guessing the measured median gives 15%), and it binds too strongly in 21. That misses our mark of 10%.", "A harder search from other starts, begun on another potential, was made for 24 random cases of this sort. It changed none of 31 barriers by over 0.03 eV, and 2 more had a value in only one of the searches. Rearranged structures are only met by chance, and it met one over 0.1 eV below the usual search's lowest in 1 of those cases. In one its lowest site was 1.6 eV (20%) higher.", "In 15 random cases on flat metals, two more layers with a finer k-mesh and more vacuum changed barriers by a mean of 0.01 eV (2% of their mean size) and at most 0.03 eV, and adsorption energies by a mean of 0.04 eV (1% or less of their mean size) and at most 0.14 eV. In 1 case the larger cell gave no barrier. In one more the two cells' lowest sites were unlike structures, 2.8 eV apart.", "In 11 random cases on flat metals, a wider cell changed barriers by a mean of 0.01 eV (3% of their mean size) and at most 0.07 eV, and adsorption energies by a mean of 0.04 eV (1% of their mean size) and at most 0.11 eV. In one more the two cells' lowest sites were unlike structures, 1.1 eV apart."], "meanings": "An adsorption energy is from the clean slab and the free atom, and is negative where the atom binds. A barrier for hopping is the highest saddle on the lowest route that was found from the adatom's lowest site to a copy of it, less that site's energy. A structure counts as rearranged, and not as a site, if an atom of the slab has left its place, or if the adatom lies over 2 Å below where it would touch the slab from above (by covalent radii).", "energies_eV": {"barrier for hopping, in the easiest direction": {"r²SCAN+rVV10": 1.121, "PBEsol": 1.189, "RPBE": 1.045}, "adsorption energy": {"r²SCAN+rVV10": -8.122, "PBEsol": -8.637, "RPBE": -7.729}}, "agreement_between_methods": ["The barrier for hopping spans 0.144 eV among these 3 methods, or 13% of their mean size.", "The adsorption energy spans 0.908 eV among these 3 methods, or 11% of their mean size.", "They agree on the sign of each energy that more than one of them gives."], "rates_per_second": {"about": "At 25, 100, 250 and 400 °C, for crossing one copy of that saddle from the site that its barrier counts from, by transition-state theory with no tunnelling or recrossing. Every method takes r²SCAN+rVV10's prefactors, which treat the adatom alone, on a held slab, as a quantum harmonic oscillator. The prefactors haven't been checked against measurements, and an error of 0.1 eV in a barrier changes a rate 49-fold at 25 °C and 5.6-fold at 400 °C.", "hopping, in the easiest direction": {"prefactor": "1.1e13, 1.0e13, 1.0e13, 9.8e12 (from vibrations of 9.8, 15.9 and 25.3 THz at the site, and 20.2 and 20.4 THz across the saddle)", "r²SCAN+rVV10": "1.2e-6, 7.6e-3, 1.6e2, 4.0e4", "PBEsol": "8.8e-8, 9.2e-4, 3.5e1, 1.2e4", "RPBE": "2.4e-5, 8.1e-2, 8.6e2, 1.5e5", "fastest_over_slowest": "2.7e2, 88, 24, 12"}}, "routes_in_r²SCAN+rVV10": {"barrier for hopping, in the easiest direction": "Routes of this height span the whole plane. On the corrected potential one of them has 1 move, of 2.7 Å, and advances by (2.7, 0.0) Å."}, "sites_and_saddles_in_r²SCAN+rVV10": {"lowest site": {"place": "a long bridge (the lattice's own site)", "nearest_neighbours_A": "2 W at 1.99, 2 W at 2.21", "height_over_the_clean_slab's_outermost_atom_A": 0.44, "most_displaced_atom_of_the_slab": "W, by 0.37 Å", "adatom's_Bader_charge_e": -1.54, "adatom's_Hirshfeld_moment_muB": 0.0, "change_in_the_work_function_eV": 0.01, "atoms_around_the_adatom_A": "C 0.00 0.00 0.00; W -1.12 -1.59 -0.40; W 1.12 1.59 -0.40; W 1.76 -1.25 -0.44; W -1.76 1.25 -0.44; W 0.00 0.00 -2.59; W 2.73 0.02 -2.59; W -0.89 2.58 -2.59; W -2.73 -0.02 -2.59; W 0.89 -2.58 -2.59; W 0.01 -3.98 -0.43; W -0.01 3.98 -0.43; W -3.75 -1.32 -0.43; W 3.75 1.32 -0.43; W 1.85 2.62 -2.64; W -1.85 -2.62 -2.64"}, "saddle of the hop": {"energy_over_the_lowest_site_eV": 1.121, "place": "a short bridge", "nearest_neighbours_A": "2 W at 1.94", "height_over_the_clean_slab's_outermost_atom_A": 1.33, "most_displaced_atom_of_the_slab": "W, by 0.11 Å", "adatom's_Bader_charge_e": -1.13, "adatom's_Hirshfeld_moment_muB": 0.0, "change_in_the_work_function_eV": 0.13, "adatom's_rough_share_of_the_motion_along_the_path": 0.96, "atoms_around_the_adatom_A": "C 0.00 0.00 0.00; W 0.50 -1.38 -1.27; W -0.50 1.38 -1.27; W 2.28 1.27 -1.30; W -2.28 -1.27 -1.30; W 3.22 -1.31 -1.33; W -3.22 1.31 -1.33; W 1.36 0.01 -3.48; W -1.36 -0.01 -3.48"}}, "clean_surface": {"work_function_eV": {"r²SCAN+rVV10": 4.98, "PBEsol": 4.91, "RPBE": 4.67}, "top_layer's_d_band_centre_from_the_Fermi_level_eV": {"r²SCAN+rVV10": {"W": 0.0}}}, "free_atom": {"moment_muB": {"r²SCAN+rVV10": 2.0, "PBEsol": 2.0, "RPBE": 2.0}}, "run_times": ["r²SCAN+rVV10 relaxation of a bulk metal in the DFT code (1 atoms): 9 s on 8 vCPUs (AMD EPYC).", "r²SCAN+rVV10 relaxation of a clean slab (64 atoms): 432 s on 16 vCPUs (AMD EPYC).", "search for sites and paths on the learned potential PET-MAD-S v1.6.0 (65 atoms): 145 s on 8 vCPUs (AMD EPYC).", "r²SCAN+rVV10 single points that steer the search in the DFT code, 2 runs (65 atoms): 66 to 251 s each on 16 vCPUs (Intel Xeon).", "search for sites and paths on the learned potential PET-MAD-S v1.6.0, corrected to the DFT points so far, 3 runs (65 atoms): 202 to 311 s each on 8 vCPUs (AMD EPYC, Intel Xeon).", "r²SCAN+rVV10 points that settle a minimum, and its search for lower states, in the DFT code, 2 runs (65 atoms): 514 to 1,039 s each on 16 vCPUs (AMD EPYC, AMD EPYC 9755).", "r²SCAN+rVV10 points that settle a saddle, and its search for lower states, in the DFT code (65 atoms): 522 s on 16 vCPUs (AMD EPYC).", "r²SCAN+rVV10 single point of a clean slab, with the search for lower states, in the DFT code (64 atoms): 322 s on 16 vCPUs (AMD EPYC).", "r²SCAN+rVV10 states of a free atom in the DFT code (1 atoms): 32 s on 8 vCPUs (AMD EPYC).", "r²SCAN+rVV10 single points for the adatom's vibrations in the DFT code, 2 runs (65 atoms): 193 to 304 s each on 16 vCPUs (AMD EPYC, Intel Xeon 6975P-C).", "PBEsol relaxation of a bulk metal in the DFT code (1 atoms): 8 s on 8 vCPUs (AMD EPYC).", "PBEsol relaxation of a clean slab, 2 runs (64 atoms): 22 to 196 s each on 16 vCPUs (AMD EPYC).", "PBEsol single point of a clean slab, with the search for lower states, in the DFT code (64 atoms): 198 s on 16 vCPUs (AMD EPYC).", "PBEsol states of a free atom in the DFT code (1 atoms): 39 s on 8 vCPUs (AMD EPYC).", "PBEsol points that settle a minimum, and its search for lower states, in the DFT code (65 atoms): 345 s on 16 vCPUs (Intel Xeon).", "PBEsol points that settle a saddle, and its search for lower states, in the DFT code (65 atoms): 489 s on 16 vCPUs (Intel Xeon).", "RPBE relaxation of a bulk metal in the DFT code (1 atoms): 7 s on 8 vCPUs (AMD EPYC).", "RPBE relaxation of a clean slab, 2 runs (64 atoms): 18 to 209 s each on 16 vCPUs (AMD EPYC).", "RPBE single point of a clean slab, with the search for lower states, in the DFT code (64 atoms): 231 s on 16 vCPUs (AMD EPYC).", "RPBE states of a free atom in the DFT code (1 atoms): 84 s on 8 vCPUs (AMD EPYC 9755).", "RPBE points that settle a minimum, and its search for lower states, in the DFT code (65 atoms): 303 s on 16 vCPUs (Intel Xeon 6975P-C).", "RPBE points that settle a saddle, and its search for lower states, in the DFT code (65 atoms): 347 s on 16 vCPUs (AMD EPYC)."]}